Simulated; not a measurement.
{"material": "Hf0.5Zr0.5O2 with Nd on 12.5% of the cation sites and compensating vacancies on 3.12% of the O sites, stress-free", "series": ["Hf0.5Zr0.5O2 with 4 X on cation sites and 2 anion vacancies, in a cell of 32 formula units, stress-free: the element X changes", "Hf0.5Zr0.5O2 with 2n Nd on cation sites and n anion vacancies, in a cell of 32 formula units, stress-free: the number n changes", "Fluorite oxides with 4 Nd on cation sites and 2 anion vacancies, in a cell of 32 formula units, stress-free: the host changes"], "method": "Plane-wave PAW DFT in our DFT code, with static nuclei, in a neutral periodic cell of 32 formula units, Hf14Zr14Nd4O62. Structures were searched with the learned potential PET-MAD, which also proposed the steps, and relaxed on r²SCAN+rVV10's forces at the k-point (¼, ¼, ¼). Values in r²SCAN, PBEsol and LDA are each relaxed again in that functional, on its own lattice, and HSE06's are single points on the r²SCAN+rVV10 structures. Energies, gaps and charges are taken on four k-points that include Γ, after a search for lower electronic states, which also tries spin in the main method, and in the others if the gap is narrow. A gap is between the last filled and the first empty level there, a defect's included. The smooth cutoff is centred at 570 eV, or 510 eV in HSE06. The cell's edges are free and its angles held. The polar phase's long axis is a, its polar and spacer layers alternate along b, and its polar axis is c. Space groups are those of the pure oxides. The starting state was tested for a plateau by relaxing its atoms further, towards 0.001 eV/Å, and then its cell if they moved, and any fall of over 0.5 meV per formula unit was kept. The reversed states and any minimum on a route weren't tested so. The cations are in one fixed quasi-random arrangement. The 4f shell of Nd is held in the core. Coordinations are Hoppe's effective ones, with their weighted bond lengths. The dopants' and vacancies' sites aren't searched again in the reversed state, so it can differ in energy. Uniform reversal is a climbing elastic band on which the rows of anions along c are held in step, as is the ions' net shift along a and b. The atoms are otherwise free. A barrier is its top over the starting state. That top wasn't tested for a second unstable direction, so a lower way may lie beside it. The polarisation is half the charge that a reversal moves along c, by Berry phases. Those phases, and the images' and the reversed state's energies, are at (¼, ¼, ¼). The steepest slope is the field along c at which the band's own path would run downhill throughout. Nothing is relaxed in a field, so it only estimates the intrinsic coercive field. Real films switch by nuclei and moving walls, at lower fields. The free path holds no atoms, and its barrier depends on the cell's size. It was searched with PET-MAD, on which its way between the saddles rests. The other methods have only the saddle that is highest in the main one.", "known_errors": ["The checks against measurements give mean differences, for r²SCAN+rVV10 unless another method is named. Our marks were set beforehand. A value's is in brackets, and changes between compositions or stresses have to be within 50% of their size, with 80% going the right way.", "The polarisation by the tetragonal route, against spontaneous ones inferred from Y-doped HfO2 films: 12% off on 3 values (mark 20%). This met our marks.", "That polarisation, against √3 times the remanent one of (111) HfO2 films with Ce, Y or Zr: 2.1 times as large on 5 values (mark 20%); the changes are 46% off; 2 of 2 go the right way. This missed our marks. A remanent value counts only the part of a film that is polar and switches.", "The steepest slope of a uniform reversal's energy against its polarisation, on the route where it's least, against the coercive fields along c of (111) HfO2 films with Ce, Y or Zr: 7.7 times as large on 5 values (mark 50%). This missed our marks. Films switch by nuclei and moving walls.", "Barriers have no measured values. Other dopants weren't checked, nor the effects of vacancies or strain.", "VASP's r²SCAN+rVV10 differs by 4% on 22 barriers (of 74 meV per formula unit on average).", "In undoped crystals, on 24 barriers (of 106 meV per formula unit on average), the differences from the RPA are 5% for r²SCAN+rVV10, 7% for r²SCAN, 5% for PBEsol, 9% for LDA and 12% for HSE06.", "The free path is searched twice, the second time harder, and the lower sound one is kept. ", "Our DFT code warns that the Berry phases' mesh is coarse, but 2×2×4 k-points changed 15 polarisations by 0.3% at most.", "Another quasi-random arrangement of the dopants changed 48 uniform barriers by 11% on average, and 37 meV per formula unit at most."], "starting_state": {"r²SCAN+rVV10": {"a_b_c_A": [5.285, 5.1, 5.154], "volume_per_cation_site_A3": 34.73, "by_element": {"Nd": {"coordination": 6.8, "bond_A": 2.366, "bader_charge_e": 2.21}, "Hf": {"coordination": 6.5, "bond_A": 2.124, "bader_charge_e": 2.72}, "Zr": {"coordination": 6.5, "bond_A": 2.144, "bader_charge_e": 2.68}, "O": {"coordination": 3.3, "bond_A": 2.147, "bader_charge_e": -1.36}}, "mean_anion_shifts_from_fluorite_A": {"tetragonal_along_a": 0.312, "polar_along_c": 0.242, "antipolar_along_c": 0.237}}, "gap_eV": {"r²SCAN+rVV10": 4.1, "HSE06": 5.23}}, "uniform_reversal": {"by the tetragonal structure": {"motion": "The threefold oxygens go back through their fluorite sites, and the same layers end polar.", "no_band_to_a_reversed_state": "In r²SCAN+rVV10 the reversed state relaxed to a structure nearer to the tetragonal phase. It ended 0.34 Å rms from the pure tetragonal phase, with 3 atoms over 0.7 Å from its sites, and 33% of the way to the polar phase.", "r²SCAN+rVV10": {"tetragonal_minimum": "a distorted one, in which only 43% of the Hf and Zr that could have eight bonds keep them", "anions'_mean_travel_against_the_cations_A": 0.183, "effective_charge_of_an_anion_over_that_travel_e": -1.98, "images": {"charge_switched_uC_per_cm2": [0.0, 4.4, 9.3, 14.4, 21.2, 27.9, 32.4], "energy_meV_per_formula_unit": [0.0, 6.0, 17.2, 21.9, 16.9, 6.5, -1.0], "largest_force_left_eV_per_A": 0.06}}, "top": {"r²SCAN+rVV10": {"a_b_c_A": [5.236, 5.124, 5.156], "volume_per_cation_site_A3": 34.58, "by_element": {"Nd": {"coordination": 7.0, "bond_A": 2.368, "bader_charge_e": 2.21}, "Hf": {"coordination": 6.4, "bond_A": 2.125, "bader_charge_e": 2.72}, "Zr": {"coordination": 6.5, "bond_A": 2.148, "bader_charge_e": 2.69}, "O": {"coordination": 3.3, "bond_A": 2.152, "bader_charge_e": -1.36}}, "mean_anion_shifts_from_fluorite_A": {"tetragonal_along_a": 0.256, "polar_along_c": 0.151, "antipolar_along_c": 0.117}}, "gap_eV": {"r²SCAN+rVV10": 4.14, "HSE06": 5.27}}}, "with the layers changing roles": {"motion": "The spacer layers turn polar as the polar ones turn into spacers. Halfway is the Pbcn structure, or the tetragonal one where the antipolar shift vanishes.", "no_band_to_a_reversed_state": "In r²SCAN+rVV10 the reversed state relaxed to a structure nearer to the tetragonal phase. It ended 0.34 Å rms from the pure tetragonal phase, with 3 atoms over 0.7 Å from its sites, and 33% of the way to the polar phase."}, "across the cation planes": {"motion": "The threefold oxygens go on through a plane of cations, by the Pbcm structure. That moves charge the opposite way to the other two routes.", "barrier_meV_per_formula_unit": {"r²SCAN+rVV10": 159.1, "r²SCAN": 167.6, "PBEsol": 157.8, "LDA": 158.4, "HSE06": 185.2}, "polarisation_uC_per_cm2": {"r²SCAN+rVV10": 68.6, "r²SCAN": 69.3, "PBEsol": 69.1, "LDA": 70.1}, "steepest_slope_as_a_field_there_and_back_MV_per_cm": {"r²SCAN+rVV10": [19.0, 32.1], "r²SCAN": [20.0, 31.1], "PBEsol": [19.4, 29.0], "LDA": [19.8, 30.0]}, "reversed_state's_energy_meV_per_formula_unit": {"r²SCAN+rVV10": 28.2, "r²SCAN": 29.1, "PBEsol": 27.3, "LDA": 27.5}, "r²SCAN+rVV10": {"anions'_mean_travel_against_the_cations_A": 0.764, "effective_charge_of_an_anion_over_that_travel_e": -2.01, "images": {"charge_switched_uC_per_cm2": [0.0, 7.0, 14.9, 24.5, 36.2, 50.1, 65.2, 86.1, 104.6, 115.5, 123.0, 130.1, 137.1], "energy_meV_per_formula_unit": [0.0, 7.8, 32.6, 71.6, 115.6, 149.4, 159.0, 146.0, 121.8, 111.7, 85.7, 38.3, 28.2], "largest_force_left_eV_per_A": 0.07}}, "top": {"r²SCAN+rVV10": {"a_b_c_A": [5.316, 5.035, 5.107], "volume_per_cation_site_A3": 34.18, "by_element": {"Nd": {"coordination": 6.7, "bond_A": 2.369, "bader_charge_e": 2.2}, "Hf": {"coordination": 6.0, "bond_A": 2.102, "bader_charge_e": 2.7}, "Zr": {"coordination": 6.2, "bond_A": 2.142, "bader_charge_e": 2.67}, "O": {"coordination": 3.1, "bond_A": 2.127, "bader_charge_e": -1.35}}, "mean_anion_shifts_from_fluorite_A": {"tetragonal_along_a": 0.349, "polar_along_c": 0.604, "antipolar_along_c": 0.602}}, "gap_eV": {"r²SCAN+rVV10": 3.66, "HSE06": 4.73}}}}, "lowest_free_path_found": {"search": "PET-MAD relaxed 2 paths, towards 1 reversed state. The one that was kept, by its r²SCAN+rVV10 top, began as the route across the cation planes, taken by single rows of oxygen. It has 12 high summits in PET-MAD, of which r²SCAN+rVV10 refined 3.", "barrier_meV_per_formula_unit": {"r²SCAN+rVV10": 62.6, "r²SCAN": 63.2, "PBEsol": 57.8, "LDA": 61.3, "HSE06": 66.9}, "r²SCAN+rVV10": {"barrier_eV_per_cell": 2.0, "barrier_over_the_lowest_uniform_one": 0.39, "rows_of_oxygen_at_the_top": {"under a fifth of the way": 0, "on their way": 4, "over four fifths of the way": 4}}, "top": {"r²SCAN+rVV10": {"a_b_c_A": [5.279, 5.09, 5.168], "volume_per_cation_site_A3": 34.72, "by_element": {"Nd": {"coordination": 6.7, "bond_A": 2.372, "bader_charge_e": 2.2}, "Hf": {"coordination": 6.5, "bond_A": 2.127, "bader_charge_e": 2.71}, "Zr": {"coordination": 6.4, "bond_A": 2.137, "bader_charge_e": 2.67}, "O": {"coordination": 3.2, "bond_A": 2.143, "bader_charge_e": -1.36}}, "mean_anion_shifts_from_fluorite_A": {"tetragonal_along_a": 0.257, "polar_along_c": 0.76, "antipolar_along_c": 0.771}}, "gap_eV": {"r²SCAN+rVV10": 3.88, "HSE06": 4.99}}}, "changes": {"from": "Hf0.5Zr0.5O2, stress-free", "the barrier to uniform reversal across the cation planes, in meV per formula unit": {"r²SCAN+rVV10": 10.9, "LDA": 10.1, "HSE06": 3.7, "methods_agree_on_the_sign": "yes"}, "the barrier on the lowest free path found, in meV per formula unit": {"HSE06": -0.9, "methods_agree_on_the_sign": "too close to tell"}, "the polarisation that reverses across the cation planes, in μC/cm²": {"r²SCAN+rVV10": 1.3, "r²SCAN": 0.8, "PBEsol": 2.1, "LDA": 3.4, "methods_agree_on_the_sign": "yes"}}, "r²SCAN+rVV10_structure_at_the_top_across_the_cation_planes": {"cell_A": [[10.631, 0.0, 0.0], [0.0, 10.071, 0.0], [0.0, 0.0, 10.215]], "fractional_positions": {"Nd": "0.0064 0.0046 0.9822; 0.2447 0.4995 0.2169; 0.5056 0.5033 0.4686; 0.4930 0.7503 0.7383", "Hf": "0.0176 0.0094 0.4882; 0.9822 0.2422 0.7305; 0.0167 0.5115 0.4960; 0.9886 0.7305 0.2304; 0.2523 0.2315 0.4694; 0.2440 0.7284 0.4777; 0.4886 0.2422 0.2184; 0.4894 0.2301 0.7318; 0.5153 0.5136 0.9822; 0.4914 0.7449 0.2117; 0.7342 0.0200 0.7058; 0.7645 0.2283 0.9719; 0.7783 0.2550 0.4725; 0.7652 0.7274 0.9718", "Zr": "0.9844 0.2396 0.2357; 0.0124 0.5102 0.9776; 0.9774 0.7423 0.7374; 0.2359 0.0091 0.2121; 0.2331 0.0126 0.7270; 0.2629 0.2389 0.9639; 0.2370 0.5113 0.7309; 0.2658 0.7487 0.9748; 0.5177 0.0138 0.9901; 0.5269 0.0340 0.4706; 0.7397 0.0071 0.2378; 0.7389 0.5138 0.2406; 0.7315 0.5088 0.7113; 0.7687 0.7417 0.4723", "O": "0.1364 0.1702 0.1096; 0.1250 0.1376 0.3542; 0.1229 0.1522 0.6032; 0.1258 0.1484 0.8454; 0.0439 0.4197 0.1980; 0.2028 0.4229 0.5056; 0.0574 0.4219 0.7142; 0.1863 0.4198 0.9753; 0.1198 0.6608 0.0968; 0.1190 0.6384 0.3573; 0.1183 0.6532 0.6075; 0.1244 0.6416 0.8507; 0.0609 0.9143 0.2157; 0.2148 0.9214 0.4930; 0.0542 0.9255 0.7060; 0.2090 0.9350 0.9894; 0.3781 0.1078 0.1025; 0.3752 0.0953 0.3499; 0.3784 0.1383 0.5930; 0.3822 0.0965 0.8531; 0.3596 0.3409 0.3354; 0.3187 0.3278 0.7644; 0.4240 0.3400 0.0376; 0.3846 0.6127 0.0951; 0.3810 0.6526 0.3524; 0.3589 0.6241 0.6009; 0.3756 0.5866 0.8562; 0.3153 0.8350 0.2036; 0.2916 0.8337 0.7686; 0.4579 0.8267 0.9829; 0.6280 0.1452 0.1062; 0.6241 0.1677 0.3553; 0.6296 0.1718 0.5936; 0.6226 0.1327 0.8510; 0.5659 0.4243 0.2384; 0.7094 0.4352 0.4798; 0.5515 0.4138 0.7033; 0.6734 0.3968 0.9707; 0.6288 0.6398 0.1008; 0.6310 0.6623 0.3452; 0.6352 0.6549 0.5957; 0.6341 0.6286 0.8569; 0.5558 0.9286 0.2550; 0.6973 0.9317 0.4662; 0.5438 0.9538 0.6623; 0.6944 0.9123 0.0051; 0.8665 0.1200 0.1142; 0.8801 0.0928 0.3593; 0.8783 0.1025 0.5992; 0.8586 0.1025 0.8415; 0.8090 0.3285 0.2669; 0.9614 0.3233 0.4743; 0.8084 0.3262 0.7034; 0.9349 0.3238 0.9518; 0.8708 0.6019 0.1022; 0.8827 0.5982 0.3569; 0.8779 0.6078 0.6029; 0.8694 0.5835 0.8455; 0.8164 0.8270 0.2390; 0.9491 0.8279 0.4777; 0.7917 0.8335 0.7300; 0.9420 0.7989 0.9420"}}, "run_times": ["tighter r²SCAN+rVV10 relaxations of the phases in our DFT code, 12 runs (94 atoms): 53 to 136 s each on 8 vCPUs (AMD EPYC, Intel Xeon).", "one route's r²SCAN+rVV10 relaxations and elastic bands in our DFT code, with starts and steps from PET-MAD, 3 runs (94 atoms): 547 to 1,840 s each on 8 vCPUs (AMD EPYC).", "a search for paths with PET-MAD, and its r²SCAN+rVV10 saddles in our DFT code, 2 runs (94 atoms): 720 to 914 s each on 16 vCPUs (AMD EPYC, Intel Xeon).", "r²SCAN+rVV10 single points in our DFT code, with a search for lower electronic states and Bader charges (94 atoms): 790 s on 16 vCPUs (AMD EPYC).", "the phases, bands and saddle relaxed again in r²SCAN, in our DFT code, with steps from PET-MAD (94 atoms): 932 s on 8 vCPUs (AMD EPYC).", "tighter r²SCAN relaxations of the phases in our DFT code (94 atoms): 1,556 s on 8 vCPUs (Intel Xeon).", "r²SCAN single points in our DFT code, with a search for lower electronic states (94 atoms): 373 s on 16 vCPUs (AMD EPYC).", "the phases, bands and saddle relaxed again in PBEsol, in our DFT code, with steps from PET-MAD (94 atoms): 955 s on 8 vCPUs (AMD EPYC).", "tighter PBEsol relaxations of the phases in our DFT code (94 atoms): 440 s on 8 vCPUs (Intel Xeon).", "PBEsol single points in our DFT code, with a search for lower electronic states (94 atoms): 311 s on 16 vCPUs (AMD EPYC).", "the phases, bands and saddle relaxed again in LDA, in our DFT code, with steps from PET-MAD (94 atoms): 866 s on 8 vCPUs (AMD EPYC).", "tighter LDA relaxations of the phases in our DFT code (94 atoms): 786 s on 8 vCPUs (Intel Xeon).", "LDA single points in our DFT code, with a search for lower electronic states (94 atoms): 221 s on 16 vCPUs (AMD EPYC).", "HSE06 single points in our DFT code, with a search for lower electronic states (94 atoms): 82 s on one H200.", "r²SCAN+rVV10 single points in our DFT code, with a search for lower electronic states and Berry phases (94 atoms): 786 s on 16 vCPUs (AMD EPYC).", "r²SCAN single points in our DFT code, with a search for lower electronic states and Berry phases (94 atoms): 415 s on 16 vCPUs (AMD EPYC).", "PBEsol single points in our DFT code, with a search for lower electronic states and Berry phases (94 atoms): 321 s on 16 vCPUs (AMD EPYC).", "LDA single points in our DFT code, with a search for lower electronic states and Berry phases (94 atoms): 268 s on 16 vCPUs (AMD EPYC).", "r²SCAN+rVV10 single points in our DFT code, with a search for lower electronic states, 2 runs (94 atoms): 128 to 157 s each on 16 vCPUs (AMD EPYC)."]}